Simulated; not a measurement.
{"formula": "Al4SnSe7", "space_group": "Pc", "property": "point defect", "of": {"defect": "Al vacancy", "site": ["Al", "2a", 0.5041, 0.0722, 0.0025]}, "method": {"name": "HSE06 supercell at one k-point, with the atoms held where r²SCAN+rVV10 left them after a search in PBEsol, and corrected for its size", "program": "VASP 6.6.1, with our DFT code for the band gap and the permittivities, and pydefect 0.10.1 for the correction", "known_error": "This sort of defect wasn't checked systematically, but donors' levels deeper than 0.1 eV were 0.3 eV from measured ones on average, and anion vacancies' 0.5 eV; it binds localised holes less deeply than our study in r²SCAN, by up to 2 eV in the widest gaps."}, "notes": ["Charges from +3 to −3 were calculated, in a supercell of 48 atoms whose images lie 10.1 Å apart. There, at one mean-value k-point, away from Γ, VASP relaxed 45 defect structures with PBEsol, and then, with r²SCAN+rVV10, the best at each charge that the defect held. A relaxation stops, often at its first step in the second functional, once it is predicted to gain under 4 meV more in the first or 8 meV in the second, and that gain is counted. One that runs out of steps may have up to 50 meV left. The size correction (after Kumagai and Oba) uses a static permittivity of 7.3 to 19.4 by axis. Of three sites it is on the one that is lowest at a charge of −3, by 0.16 and 0.32 eV in PBEsol. Its other charges were started only there, and on another site its levels may differ. Of the four sites that Al has, only three were calculated.", "The remaining notes are on the crystal's structure and ground state.", "The gap in r²SCAN+rVV10 is typically 20 to 30% too narrow, by our tests."], "caution": "Some of these results are doubtful; see the notes after them.", "structure": {"cell": {"a": 7.597, "b": 6.685, "c": 13.022, "beta": 106.45}, "sites": [["Al", "2a", 0, 0.0598, 0], ["Al", "2a", 0.2489, 0.4235, 0.5067], ["Al", "2a", 0.3708, 0.2467, 0.2404], ["Al", "2a", 0.5041, 0.0722, 0.0025], ["Sn", "2a", 0.8457, 0.3657, 0.1917], ["Se", "2a", 0.0914, 0.0582, 0.1922], ["Se", "2a", 0.2144, 0.2437, 0.9266], ["Se", "2a", 0.3669, 0.4165, 0.693], ["Se", "2a", 0.4807, 0.2654, 0.4364], ["Se", "2a", 0.6058, 0.053, 0.1946], ["Se", "2a", 0.7304, 0.2618, 0.9534], ["Se", "2a", 0.958, 0.2732, 0.4354]], "relaxed_in": "r²SCAN+rVV10", "starting_structure": "a guess, made by putting other elements into another crystal's structure, and relaxing or resizing it with learned potentials"}, "values": {"host_band_gap_eV": 3.21, "stable_charges": [3, 1, -1, -3], "further_charges_may_be_stable": true, "transition_levels": [{"charges": "+3/+1", "above_valence_band_eV": 0.34, "below_conduction_band_eV": 2.87}, {"charges": "+1/-1", "above_valence_band_eV": 0.71, "below_conduction_band_eV": 2.5}, {"charges": "-1/-3", "above_valence_band_eV": 1.74, "below_conduction_band_eV": 1.47}]}, "ground_state": {"method": "r²SCAN+rVV10", "program": "our DFT code", "energy_above_hull_meV_per_atom": 0, "magnetic_order": "none"}, "notes_on_the_results": {"notes": ["VASP then ran HSE06 on six of the defect's structures and on the perfect cell, with the atoms held. Those are the states that were stable in r²SCAN or might become so. The valence-band top is the perfect cell's highest level, moved by r²SCAN's step from its k-point to the true top, and the gap of 3.2 eV is HSE06's by our DFT code. These values leave out spin–orbit coupling, which narrows the ground state's gap by 0.07 eV.", "A hybrid can put a charge's structures and spins in another order than r²SCAN+rVV10 does, and tends to favour bonds between anions. So any other one that r²SCAN+rVV10 had relaxed was to be repeated too, if by r²SCAN+rVV10's differences of energy it would come within 0.2 eV of being stable in HSE06, within 0.5 eV at a charge that HSE06 hadn't yet run, or within 0.8 eV where it has more such bonds than r²SCAN+rVV10's choice. That added six runs, at a charge of +1 and 0. By those, the charge of +1 comes out stable too.", "As the Fermi level rises through the gap, the defect's charge goes from +3 to +1, then −1, then −3. (+3/+1) lies 0.34 eV above the valence-band top and 2.87 eV below the conduction-band bottom. It takes more than one electron at once (negative U), and there the charge +2 lies 0.18 eV higher. (+1/−1) lies 0.71 eV above the valence-band top and 2.50 eV below the conduction-band bottom. It takes more than one electron at once, but there the charge 0 lies 0.07 eV higher, so near that a negative U isn't shown. (−1/−3) lies 1.74 eV above the valence-band top and 1.47 eV below the conduction-band bottom. It takes more than one electron at once, but there the charge −2 lies 0.04 eV higher, so near that a negative U isn't shown.", "Counting from the valence-band top, the study from r²SCAN+rVV10's energies, in the same gap, has (+3/+2) at 0.30 eV; (+2/−1) unsettled at 0.45 eV; (−1/−2) unsettled at 1.29 eV; (−2/−3) at 1.94 eV. That study's energy at a charge of −2 isn't plain r²SCAN's, whose self-interaction tends to spread a carrier. The trapped hole's energy is taken from its orbital, as calculated in the same structure without that carrier. Not all of that study's levels are settled.", "At a charge of −3, its 4 nearest Se (at first 2.36 to 2.43 Å away) move by up to 0.1 Å outwards and 0.1 Å inwards. At a charge of −1, one Se atom nearby moves 1.0 Å towards the site, and then has 1 Se at 2.44 Å and 1 Al at 2.48 Å. At a charge of +1, one Se atom nearby moves 2.9 Å, into the empty site, and then has 3 Se at 2.44 to 2.74 Å. At a charge of +3, one Se atom nearby moves 2.3 Å, into the empty site, and then has 2 Se at 2.39 Å, and 5 atoms have between them formed 3 Se–Se bonds of 2.39 to 2.54 Å.", "With self-interaction taken out, the study in r²SCAN traps a hole 1.94 eV from the valence-band top, at a charge of −2. Methods can differ by half an eV or more on such a carrier, even on one structure.", "At a charge of +2 and +1 at least one starting structure didn't settle, or rearranged the whole cell, and is left out. At a charge of −1 or above, the vacancy's holes can bond the anions around it in many ways. So further starting structures brought those anions together, or moved one towards the empty site. The most promising new structures, if any, were also relaxed in r²SCAN+rVV10, and count where it finds them clearly lower. A still lower one isn't ruled out.", "At a charge of +1 it has in effect become Se on Al's site beside a vacancy of Se. No barrier to that change was calculated, so a plain vacancy may persist, with other levels. Only the nearest neighbours are listed, so longer bonds may be left out.", "HSE06 often makes so wide a gap too narrow, by a few tenths of an eV or, in the widest, by over 2 eV, so levels may lie further from one edge or both than is given, and one just inside the true gap may be missed."]}, "run_times": {"this_property": ["Our DFT code, r²SCAN single point (24 atoms, 18 k-points): 26 s on 4 vCPUs (AMD EPYC).", "Our DFT code, r²SCAN single point (24 atoms, 72 k-points): 26 s on 16 vCPUs (AMD EPYC).", "Our DFT code, r²SCAN single point with band energies, 5 runs (24 atoms): from 15 s (18 k-points, bands at 8 k-points) to 51 s (18 k-points, bands at 69 k-points) on 16 vCPUs (AMD EPYC), summing to 2.4 min.", "Our DFT code, HSE06 single point with band energies (24 atoms, 18 k-points, bands at 5 k-points): 4.8 min on 32 vCPUs (AMD EPYC).", "Our DFT code, r²SCAN DFPT Γ-point phonons, permittivity and Born charges with their ground state (24 atoms, 18 k-points, further k-points of its own for the field's response): 2.7 min on 16 vCPUs (AMD EPYC).", "Our DFT code, r²SCAN DFPT Γ-point phonons with their ground state (24 atoms, 60 k-points): 3.5 min on 16 vCPUs (AMD EPYC).", "pydefect, finite-size charge corrections, 69 runs: 2 to 5 s each on 4 vCPUs, summing to 2.6 min.", "Its runs, timed or not, include those on the perfect crystal, and the semilocal search for the defect's structures."]}}